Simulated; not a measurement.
{"formula": "Y2O2S", "space_group": "P-3m1", "property": "point defect", "of": {"defect": "interstitial H"}, "method": {"name": "HSE06 supercell at one k-point, with the atoms held where r²SCAN left them after a search in PBEsol, and corrected for its size", "program": "VASP 6.6.1, with our DFT code for the band gap and the permittivities, and pydefect 0.10.1 for the correction", "known_error": "Hydrogen's levels were 0.09 eV from measured ones on average in eight semiconductors, though in wide gaps it came out deep where a shallow state is also seen."}, "notes": ["Charges from +1 to −1 were calculated, in a supercell of 60 atoms whose images lie 10.1 Å apart. There, at one mean-value k-point, away from Γ, VASP relaxed eleven defect structures with PBEsol, and then, with r²SCAN, the best at each charge that the defect held. A relaxation stops, often at its first step in the second functional, once it is predicted to gain under 4 meV more in the first or 8 meV in the second, and that gain is counted. One that runs out of steps may have up to 50 meV left. The size correction (after Kumagai and Oba) uses a static permittivity of 13.1 to 13.6 by axis.", "Only its likeliest places were calculated, so a lower one may have been missed. Only the nearest neighbours are listed, so longer bonds may be left out.", "The remaining notes are on the crystal's structure and ground state.", "The gap in r²SCAN is typically 20 to 30% too narrow, by our tests."], "caution": "Some of these results are doubtful; see the notes after them.", "structure": {"cell": {"a": 3.792, "c": 6.6}, "sites": [["Y", "2d", "1/3", "2/3", 0.2831], ["O", "2d", "1/3", "2/3", 0.6292], ["S", "1a", 0, 0, 0]], "relaxed_in": "r²SCAN", "starting_structure": "a calculated one from the Materials Project"}, "values": {"host_band_gap_eV": 4.14, "stable_charges": null, "transition_levels": [{"charges": "+1/-1", "above_valence_band_eV": null, "below_conduction_band_eV": null}]}, "ground_state": {"method": "r²SCAN", "program": "our DFT code", "energy_above_hull_meV_per_atom": 0, "magnetic_order": "none"}, "notes_on_the_results": {"notes": ["VASP then ran HSE06 on two of the defect's structures and on the perfect cell, with the atoms held. Those are the states that were stable in r²SCAN or might become so, and the hybrid hasn't tested any other charge. The valence-band top is the perfect cell's highest level, moved by r²SCAN's step from its k-point to the true top, and the gap of 4.1 eV is HSE06's by our DFT code.", "As the Fermi level rises through the gap, the defect's charge seems to go from +1 to −1. (+1/−1) isn't settled: at a charge of 0, the search for a trapped electron found only one that has at most a quarter of its orbital on any one atom, and whose depth this method can't give. Such a carrier can still be a small polaron that one atom shares with its neighbours. By r²SCAN or r²SCAN+rVV10, with the self-interaction taken out, most that we examined had over two thirds of their orbital on seven atoms. Whatever that state's energy, the charges +1 and −1 cross 2.30 eV above the valence-band top and 1.84 eV below the conduction-band bottom, so the donor level is at least that deep. The charge of −1 may not be stable at all, since the state at a charge of 0 may lie lower.", "Counting from the valence-band top, the study from r²SCAN's energies, in the same gap, has (+1/−1) unsettled at 2.21 eV.", "At a charge of +1, it has 1 O at 0.99 Å. At a charge of −1, it has 3 Y at 2.28 Å and 6 O at 2.38 to 2.59 Å.", "HSE06 often makes so wide a gap too narrow, by a few tenths of an eV or, in the widest, by over 2 eV, so levels may lie further from one edge or both than is given, and one just inside the true gap may be missed."]}, "run_times": {"this_property": ["Our DFT code, r²SCAN single point (5 atoms, 144 k-points): 5 s on 4 vCPUs (Intel Xeon).", "Our DFT code, HSE06 single point with band energies (5 atoms, 75 k-points, bands at 3 k-points): 10 s on 16 vCPUs (AMD EPYC).", "Our DFT code, r²SCAN single point with band energies (5 atoms, 288 k-points, bands at 4 k-points): 6 s on 4 vCPUs (AMD EPYC).", "Our DFT code, r²SCAN DFPT Γ-point phonons, permittivity and Born charges with their ground state (5 atoms, 144 k-points, further k-points of its own for the field's response): 19 s on 4 vCPUs (AMD EPYC).", "pydefect, finite-size charge corrections, 18 runs: 2 to 4 s each on 4 vCPUs, summing to 44 s.", "Its runs, timed or not, include those on the perfect crystal, and the semilocal search for the defect's structures."]}}